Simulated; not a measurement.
{"formula": "TlAgI2", "space_group": "I4/mcm", "property": "orbital make-up of the electronic states", "method": {"name": "r²SCAN+rVV10, with Löwdin's projections of the states", "program": "our DFT code", "known_error": "In our tests on 61 crystals, our DFT code and VASP agreed within 0.05 eV on a centre and 1 point on a share nine times in ten, but another choice of orbitals often changes a share by 10 to 60% of itself, and typically moves a centre by 0.1 eV, or by 0.3 for an early metal's d and 0.7 for a metal's p."}, "notes": ["Our DFT code projects the states on free atoms' orbitals, made orthogonal by Löwdin's method, and our own script averages over energy, so counts and shares are approximate.", "A shell's centre is the mean energy of the middle 80% of its filled states, over all its element's atoms, and its marks are the means around their 10% and 90% points. Its count includes its share of the bonds, so a formally empty shell has one too.", "Energies are from the valence-band top, and states are counted down to −12 eV, or −17 for Tl 6s, Tl 6p and I 5p. A shell may have gaps between its marks, so its centre is a mean and needn't be a level. Weight in a distant band can pull a mark far out, and the centre too.", "The shares of the highest filled and the lowest empty state are means over any states that are degenerate with them. Those within 0.3 eV can differ, since a flatter band nearby can outweigh that state.", "The rest of the states lies in shells that aren't named, such as most elements' outer s, or in no orbital, as between the atoms. Most metals' empty p shells aren't projected on, so their neighbours' counts and shares take in part of that weight.", "These states are calculated without spin–orbit coupling, which would split I 5p and Tl 6p.", "The remaining notes are on the crystal's structure and ground state.", "r²SCAN+rVV10 puts Cu's and Ag's filled d levels too high, so such a compound's gap is typically 1 to 2 eV too narrow, and can close.", "With spin–orbit coupling a gap in r²SCAN+rVV10 is usually too narrow, so it needn't be nearer the real one than the gap without."], "caution": "The crystal's structure or ground state is in some doubt; see the notes after the results.", "structure": {"cell": {"a": 8.285, "c": 7.673}, "sites": [["Tl", "4a", 0, 0, 0.25], ["Ag", "4b", 0, 0.5, 0.25], ["I", "8h", 0.1821, 0.6821, 0]], "relaxed_in": "r²SCAN+rVV10", "starting_structure": "a measured one from the Crystallography Open Database"}, "values": {"filled_shells": {"Tl 6s": {"electrons_per_atom": 1.9, "centre_eV": -4.42, "lower_mark_eV": -5.8, "upper_mark_eV": -1.2}, "Tl 6p": {"electrons_per_atom": 1.0, "centre_eV": null, "lower_mark_eV": null, "upper_mark_eV": -1.3}, "Ag 4d": {"electrons_per_atom": 9.9, "centre_eV": -2.85, "lower_mark_eV": -3.6, "upper_mark_eV": -1.1}, "I 5p": {"electrons_per_atom": 5.3, "centre_eV": -1.97, "lower_mark_eV": -4.0, "upper_mark_eV": -0.5}}, "shares_within_0.3_eV_of_the_valence_band_top_percent": {"I 5p": 70, "Ag 4d": 20, "Tl 6s": 8, "the rest": 1}, "shares_within_0.3_eV_of_the_conduction_band_bottom_percent": {"Tl 6p": 77, "I 5p": 8, "Tl 6s": 1, "the rest": 13}, "shares_of_the_highest_filled_state_percent": {"I 5p": 67, "Tl 6s": 28, "Ag 4d": 5}, "shares_of_the_lowest_empty_state_percent": {"Tl 6p": 81, "I 5p": 6, "the rest": 13}}, "ground_state": {"method": "r²SCAN+rVV10", "program": "our DFT code", "energy_above_hull_meV_per_atom": 0, "magnetic_order": "none"}, "notes_on_the_results": {"notes": ["Part of Tl 6p lies far down, among the s bands, which pull its lower mark down to −12.3 eV, and can pull its centre too, which comes out at −4.21 eV, so neither is given as a value.", "The remaining notes are on the crystal's structure and ground state.", "Learned potentials relaxed some other structures of this formula and put them higher, and DFT didn't calculate them, so one may still be lower."]}, "run_times": {"this_property": ["Our DFT code, r²SCAN+rVV10 single point with density of states (8 atoms, 5×5×5 k-mesh, 10×10×10 k-mesh for the density of states): 17 s on 16 vCPUs (AMD EPYC)."]}}